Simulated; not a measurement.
{"property": "capture of carriers at a defect's level", "host": "α-Al₂O₃", "formula": "Al2O3", "space_group": "R-3c", "defect": "Cd on a site of Al", "symbol": "Cd_Al", "level": "(0/-1)", "series": ["Capture at the levels of Cd_Al in α-Al₂O₃", "Capture at the (0/-1) level of Cd_Al in α-Al₂O₃, alone and with a neighbouring defect", "Capture at the (0/-1) level of defects on a site of Al in α-Al₂O₃", "Capture at the (0/-1) level of Cd on a cation's site, in several hosts"], "method": "Every value is calculated by DFT, and not measured, in our plane-wave PAW DFT code. Each is under its method's name: the screened hybrid HSE06; DD-r²SCAN, which is r²SCAN with a share of 1/ε∞ = 0.322 of unscreened exact exchange; the middle-range hybrid HISS; or plain r²SCAN, whose gap is too narrow. The cell has 190 sites, on r²SCAN's lattice, with one mean-value k-point and smooth cutoffs centred on 510 eV (HSE06 and HISS) and 540 eV (DD-r²SCAN and r²SCAN). Each charge's start came from a search of many sites, shapes and spins in r²SCAN and HSE06. HSE06 relaxed those starts. To find two states that a downhill path joins, one charge's structure is then given the other charge and relaxed. Each method relaxed both states at those spins, and followed each along the line through the minima, with closed shells kept unpolarised. Lower electronic states were searched for at both minima's structures, and not at the other points. The points take a looser SCF tolerance than the default, which moved a test's energy by under 0.2 meV. Where the carrier leaves its orbital on the defect, the difference of the two curves is extended as a straight line. Levels have Kumagai and Oba's correction (Phys. Rev. B 89, 195205), and count from that method's own band edges. The ions beyond the cell are added, as a second vibration that a point charge displaces, to the relaxation energies, Huang–Rhys factors, light, barriers and cross-sections. Cross-sections follow Alkauskas, Yan and Van de Walle (Phys. Rev. B 90, 075202), on each method's anharmonic curves. All take HSE06's electron–phonon coupling with the bands within 26 meV of the edge, uncorrected for the cell's charge, and a point charge's Sommerfeld factor at HSE06's harmonic mean mass. That analysis is by our own code. There is no spin–orbit coupling, dispersion term, vibrational entropy or narrowing of the gap by vibrations.", "lab_check": {"result": "This kind missed most of the marks that were set before it was compared with measurements. Only its levels passed. The figures are HSE06's, mostly for Si, Ge and GaN, and no gate oxide or silicon nitride was checked.", "levels": "Passed in HSE06 and DD-r²SCAN, and missed in the other two. 55 of 57 were found, and missed by 0.13 eV on average (10% of the gap), and by up to 0.67. DD-r²SCAN's missed by 0.13, HISS's by 0.18 and r²SCAN's by 0.28. Differences within a host missed by 0.14 eV, which is 90% of their mean size, though those over 0.2 eV had the right sign in 93% of pairs. The only three in oxides (Ga₂O₃ and ZnO) were all about 0.4 eV too shallow (34 to 71% of their depth). HSE06's gaps of GaN and AlN are 8% too narrow, and the other hybrids' 5 to 16% too wide. Oxides' gaps may be further off.", "relaxation_energies": "Missed. 20 were too large by 0.17 eV on average (53% of the measured mean), as an offset and not a factor, and the other hybrids' were larger still. In GaN about 0.07 eV of that comes from how the measured ones are defined. Changes within a host were good to 28%, and those over 0.1 eV had the right sign in 96% of pairs. Ten phonon energies were 37% too low, largely as they leave out the ions beyond the cell.", "light": "Missed. All 16 energies were too low, by 0.45 eV on average (17%; DD-r²SCAN's missed by 12% and HISS's by 11%) and by up to 1.3 in ZnO, though changes over 0.2 eV within a host all had the right sign. Ten widths in GaN were within 11% on average, but their order was unreliable.", "cross_sections": "Missed badly. 30 of 44 got a value. The 16 that release under three times their relaxation energy were off by a median factor of 10, and by up to 10⁵. The other 14 were off by a median factor of about 6,000, and by up to 10¹⁰ or more, nearly all too low, as were all 7 at attractive centres.", "barriers": "Missed. The cross-sections' own had a value for only 11, which missed by 0.02 eV on average, or as much as their size. Of the 16 classical barriers on the curves, 8 were under 0.1 eV, and the rest were 0.12 to 2.3 eV. So a high barrier or a small cross-section here doesn't show that the real capture is slow."}, "known_error": "A random sample, of 69 levels of 25 defects, was repeated in HSE06 in a cell about twice as large, at one k-point. In gaps over 2 eV the levels moved by 0.3% of the gap on average, the relaxation energies by 1.5% of their mean and the barriers by 5% of theirs. In narrower gaps those were 1.3%, 7% and 27%, the last mostly in a few cases. Cross-sections typically moved under twofold, but at worst by over 10⁵ (in Ge). By the later, fuller set of those repeats, about one in nine distances between the minima, and one in seven Huang–Rhys factors, moved by 10% or more. Searching 26 crossings in all coordinates changed their barriers by about 20% of their mean, and lowered 5 by over 0.1 eV. In a small cell, VASP's HSE06 repeated 172 sums of the two relaxation energies to 0.3% of their mean in the wider gaps, and to 0.5% in the narrower. In one more it ended in another electronic state, and was 55% higher. A barrier that rests on an extended curve is rough. Searching 47 defects again, with three times the random moves, found a state that was over 0.1 eV lower at 5 of their 154 stable charges (3%), all in oxides.", "definitions": "Q is the mass-weighted distance along the straight line from the higher charge's minimum (x = 0) to the lower's (x = 1). A charge's relaxation energy is its energy at the other's structure above its own minimum. Its phonon energy is from the cell's curvature along Q about that minimum, and its Huang–Rhys factor counts the phonons in its relaxation. A barrier on the curves is the least classical energy at which the two states meet, with the carrier at its band's edge. Tunnelling or a crossing off the line can make a real activation energy far lower, and a repulsive centre's field adds to it. Marcus's is (released − λ)²/4λ, for the mean relaxation energy λ, where the two are within twofold. A capture is inverted if it releases more than the final charge's relaxation energy. Light's energies are vertical ones, between the level and that band's edge. They're given where they lie in the gap and both charges keep the carrier on the defect, and don't show that it glows. A width is at half height, for a Gaussian. It takes one vibration along the line for all those in the cell, and so is narrower than they would give wherever soft and stiff ones both take part. A cross-section is for direct capture by many phonons alone, into one final structure, and is the coefficient over √(3kT/m), with the density-of-states mass. It leaves out capture through excited or hydrogen-like states, other vibrations, Auger capture and light, so a real one can be far larger. The carrier is taken to be in its band, though many oxides trap holes by themselves. A host's atom between the sites, with an empty site beside it, has sometimes just swung aside by about 1 Å, with its bonds whole. A small v is a vacancy.", "notes_with_values_in_HSE06_unless_they_name_another_method": ["Some of these results are doubtful; see the notes after them."], "band_gap_eV": {"HSE06": 8.11, "DD-r²SCAN": 10.15, "HISS": 9.45, "r²SCAN": 7.15}, "level_above_valence_band_eV": {"HSE06": 1.3, "DD-r²SCAN": 2.12, "HISS": 1.59, "r²SCAN": 0.94}, "distance_between_the_minima_u½Å": {"HSE06": 1.81, "DD-r²SCAN": 1.57, "HISS": 1.59, "r²SCAN": 1.63}, "longest_move_of_an_atom_Å": {"HSE06": 0.14, "DD-r²SCAN": 0.17, "HISS": 0.16, "r²SCAN": 0.13}, "part_of_each_relaxation_energy_from_ions_beyond_the_cell_eV": 0.39, "states": [{"charge": 0, "net_spin_μB": 1, "structure_in_HSE06": "One Cd lies on a 6-fold site of Al, with 6 O at 2.03 to 2.25 Å.", "relaxation_energy_eV": {"HSE06": 0.82, "DD-r²SCAN": 1.06, "HISS": 1.0, "r²SCAN": 0.69}, "phonon_energy_meV": {"HSE06": 35, "DD-r²SCAN": 54, "HISS": 52, "r²SCAN": 33}, "Huang_Rhys_factor": {"HSE06": 16.0, "DD-r²SCAN": 16.0, "HISS": 15.0, "r²SCAN": 12.0}}, {"charge": -1, "net_spin_μB": 0, "structure_in_HSE06": "One Cd lies on a 6-fold site of Al, with 6 O at 2.05 to 2.32 Å.", "relaxation_energy_eV": {"HSE06": 0.92, "DD-r²SCAN": 1.41, "HISS": 1.37, "r²SCAN": 0.81}, "phonon_energy_meV": {"HSE06": 36, "DD-r²SCAN": 60, "HISS": 58, "r²SCAN": 36}, "Huang_Rhys_factor": {"HSE06": 18.0, "DD-r²SCAN": 21.0, "HISS": 20.0, "r²SCAN": 15.0}}], "electron_capture": {"reaction": "Cd_Al(0) + e⁻ → Cd_Al(-1)", "centre": "neutral", "energy_released_eV": {"HSE06": 6.82, "DD-r²SCAN": 8.03, "HISS": 7.86, "r²SCAN": 6.21}, "barrier_on_the_curves_eV": {"HSE06": "over 2.5", "DD-r²SCAN": "over 2.5", "HISS": "over 2.5", "r²SCAN": "over 2.5"}, "Marcus's_barrier_eV": {"HSE06": "over 2.5", "DD-r²SCAN": "over 2.5", "HISS": "over 2.5", "r²SCAN": "over 2.5"}, "emitted_light_eV": {"HSE06": 5.9, "DD-r²SCAN": 6.62, "HISS": 6.49, "r²SCAN": 5.4}, "its_width_at_0_K_eV": {"HSE06": 0.59, "DD-r²SCAN": 0.76, "HISS": 0.75, "r²SCAN": 0.57}, "absorbed_light_that_frees_the_carrier_eV": {"HSE06": 7.64, "DD-r²SCAN": 9.09, "HISS": 8.86, "r²SCAN": 6.9}, "doubts_on_the_cross_section": "In HSE06 the capture releases over three times its relaxation energy, where one vibration gives far too little, and other routes usually take over.", "direct_multiphonon_cross_section_at_300_K_cm²": {"HSE06": "under 1e-24", "DD-r²SCAN": "under 1e-24", "HISS": "under 1e-24", "r²SCAN": "under 1e-24"}, "in_HSE06": {"coupling_eV_per_u½Å": 0.017, "coupling_taken_at": "Cd_Al(0)", "Sommerfeld_factor_at_300_K": 1.0}}, "hole_capture": {"reaction": "Cd_Al(-1) + h⁺ → Cd_Al(0)", "centre": "attractive", "energy_released_eV": {"HSE06": 1.3, "DD-r²SCAN": 2.12, "HISS": 1.59, "r²SCAN": 0.94}, "barrier_rests_on_an_extended_curve_in": "HSE06, DD-r²SCAN, HISS and r²SCAN", "barrier_on_the_curves_eV": {"HSE06": 0.07, "DD-r²SCAN": "0.3 to 0.5, by where the extension begins", "r²SCAN": 0.03}, "Marcus's_barrier_eV": {"HSE06": 0.05, "DD-r²SCAN": 0.16, "HISS": 0.03, "r²SCAN": 0.01}, "emitted_light_eV": {"HSE06": 0.47, "DD-r²SCAN": 1.06, "HISS": 0.59, "r²SCAN": 0.25}, "its_width_at_0_K_eV": {"DD-r²SCAN": 0.55}, "absorbed_light_that_frees_the_carrier_eV": {"HSE06": 2.22, "DD-r²SCAN": 3.53, "HISS": 2.96, "r²SCAN": 1.75}, "doubts_on_the_cross_section": "An attractive centre often captures much faster through its hydrogen-like states.", "direct_multiphonon_cross_section_at_300_K_cm²": {"HSE06": 7.9e-15, "HISS": 2.1e-15, "r²SCAN": 1.5e-14}, "its_range_among_the_hybrids_in_decades": 0.6, "in_HSE06": {"coupling_eV_per_u½Å": 0.013, "coupling_taken_at": "Cd_Al(0)", "Sommerfeld_factor_at_300_K": 15.0, "coefficient_at_300_K_cm³_per_s": 6.3e-08, "cross_section_cm²": {"150 K": 1.3e-14, "450 K": 6.4e-15}, "its_activation_energy_near_300_K_eV": -0.02}}, "agreement_between_methods": {"the_level_lies": {"in the gap's lower half": "HSE06, DD-r²SCAN, HISS and r²SCAN"}, "the_lower_barrier_on_the_curves_is": {"the hole's": "HSE06, HISS and r²SCAN"}, "the_electron's_capture_is": {"inverted": "HSE06, DD-r²SCAN, HISS and r²SCAN"}, "the_hole's_capture_is": {"inverted": "HSE06, DD-r²SCAN, HISS and r²SCAN"}, "range_of_λ_among_the_hybrids_as_percent_of_its_mean": 33}, "atoms_in_HSE06": {"orbital_that_takes_the_carrier": "By Löwdin's projections at x = 0.5 and one k-point, which can make like atoms differ, it has 22% on O4 (mostly p), 18% on O1 (mostly p), 14% on O5 (mostly p), 13% on O2 (mostly p) and 11% on Cd1 (mostly d), and 3% on the half of the atoms that is furthest from the defect.", "bonds_and_near_distances_that_change_most_Å_from_0_to_-1": ["O4–Cd1 2.185 → 2.320", "O5–Cd1 2.200 → 2.319", "O4–Al1 2.000 → 1.923", "O7–Al2 1.957 → 2.030", "O6–Cd1 2.251 → 2.320", "O4–Al2 1.893 → 1.834"], "columns": "atom | place at x = 0, in Å from the defect's middle | move to x = 1, in Å | moments at x = 0 and 1, in μB | Bader charges likewise", "nearest_atoms": ["Cd1 | 0.00 0.00 0.00 | 0.01 0.01 0.14 | 0.14 0.00 | 1.42 1.32", "O1 | 1.89 -0.11 0.74 | 0.07 -0.01 0.00 | 0.18 0.00 | -1.48 -1.63", "O2 | -0.83 1.72 0.73 | -0.03 0.06 0.00 | 0.13 0.00 | -1.52 -1.63", "O3 | -1.07 -1.60 0.75 | -0.01 -0.02 -0.01 | 0.00 0.00 | -1.63 -1.63", "O4 | -1.53 -0.04 -1.56 | -0.01 0.01 -0.03 | 0.24 0.00 | -1.46 -1.68", "O5 | 0.82 -1.29 -1.58 | -0.01 -0.02 -0.01 | 0.14 0.00 | -1.55 -1.68", "O6 | 0.74 1.38 -1.62 | 0.00 -0.01 0.03 | 0.00 0.00 | -1.66 -1.68", "Al1 | 0.03 0.03 -2.81 | -0.02 -0.02 0.08 | 0.00 0.00 | 2.59 2.59", "Al2 | -2.42 -1.42 -0.61 | 0.04 0.04 -0.05 | 0.00 0.00 | 2.59 2.59", "O7 | -3.19 -2.67 0.68 | -0.01 0.00 0.00 | 0.00 0.00 | -1.72 -1.72"]}, "curves_in_HSE06": {"columns": "x | Q in u½Å | the cell's energy in eV above its own minimum, of Cd_Al(0) | of Cd_Al(-1). Brackets mark a point that the curve leaves out, as one charge's electrons are changing their state there or before it, and a dash one that wasn't obtained.", "points": ["-2.18 | -3.95 | 2.617 | 5.663", "-1.63 | -2.96 | 1.415 | 3.807", "-1.10 | -1.98 | 0.614 | 2.369", "-0.55 | -0.99 | 0.149 | 1.276", "0.00 | 0.00 | 0.000 | 0.525", "0.25 | 0.45 | 0.029 | 0.294", "0.50 | 0.91 | 0.114 | 0.130", "0.75 | 1.36 | 0.252 | 0.032", "1.00 | 1.81 | (0.430) | 0.000", "1.52 | 2.75 | (0.865) | 0.138", "2.08 | 3.77 | – | 0.599", "2.65 | 4.80 | – | 1.400", "3.25 | 5.89 | – | 2.602"]}, "host_crystal": {"primitive_cell_Å": ["-4.7596 0.0000 0.0000", "2.3798 -4.1219 0.0000", "-2.3798 1.3740 4.3321"], "supercell_matrix": [[-2, -3, -1], [0, 2, -1], [3, 0, -1]], "nearest_image_Å": 12.7, "means_over_directions_in_r²SCAN": {"optical_permittivity": 3.1, "static_permittivity": 10.1, "mean_longitudinal_optical_phonon_meV": 108}, "masses_of_one_band_and_valley_in_HSE06": {"electron": {"density_of_states": 0.38, "harmonic_mean": 0.38}, "hole": {"density_of_states": 2.1, "harmonic_mean": 0.9}}}, "notes_on_the_results": {"notes_with_values_in_HSE06_unless_they_name_another_method": ["In HSE06 the carrier changes its orbital on the defect between the minima. The curves keep to one orbital, so barriers beyond that change are less sure."]}, "run_times": ["HSE06 relaxation and search for lower electronic states in our DFT code, 3 runs (190 atoms): 20 to 44 s each on one H200.", "HSE06 in our DFT code: both charges' relaxations, the points of both curves, and the searches for lower electronic states (190 atoms): 160 s on one H200.", "HSE06 relaxation of the perfect supercell, and band edges in the primitive cell, in our DFT code (190 atoms): 22 s on one H200.", "HSE06 electron–phonon couplings with the band edges in our DFT code (190 atoms): 109 s on one H200.", "DD-r²SCAN in our DFT code: both charges' relaxations, the points of both curves, and the searches for lower electronic states (190 atoms): 303 s on one H200.", "DD-r²SCAN relaxation of the perfect supercell, and band edges in the primitive cell, in our DFT code (190 atoms): 14 s on one H200.", "HISS in our DFT code: both charges' relaxations, the points of both curves, and the searches for lower electronic states (190 atoms): 297 s on one H200.", "HISS relaxation of the perfect supercell, and band edges in the primitive cell, in our DFT code (190 atoms): 28 s on one H200.", "r²SCAN in our DFT code: both charges' relaxations, the points of both curves, and the searches for lower electronic states (190 atoms): 426 s on 32 vCPUs (AMD EPYC).", "r²SCAN relaxation of the perfect supercell, and band edges in the primitive cell, in our DFT code (190 atoms): 12 s on 32 vCPUs (AMD EPYC)."]}